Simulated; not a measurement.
{"material": "amorphous SiO₂/largely crystalline HfO₂ with an oxide layer of 50% Li and 50% Ta", "family": "dipole layers between amorphous silica and largely crystalline hafnia", "design": {"dopant": "Li", "codopant": "Ta", "share": 50}, "added_cations_1e14_per_cm2": {"Li": 3.63, "Ta": 3.63}, "method": "Learned potentials made this structure. NEP89 quenched the two films, and PET-MAD relaxed them, and then, with every mass set to 25 u, melted the middle of the stack at 5000 K, held it at 3200 K for 4.5 ps, cooled it to 1400 K in 9 ps and then to 100 K, and relaxed it. r²SCAN at 500 eV (PAW, Γ point, dipole correction) then relaxed it for up to 12 steps, towards 0.12 eV/Å. Atoms tagged 0 stayed where the potentials put them, and those tagged 2 moved as one body. The undoped stacks' and crystalline oxides' values were calculated beforehand in the DFT code, with the same PAW files. A threshold shift is the vacuum step of a blank, which is the same stack with a layer of HfO₂, less this stack's.", "check_against_measurements": "This method missed its check: for six elements, differences between mean shifts were 0.32 V off, where 0.25 was allowed and predicting no change gives 0.44. That supports a large change's direction, and not its size. The other quantities are unchecked. No measured shift was compared for Li.", "limits": "There is no silicon channel, gate metal or fixed charge, and the layer was put at the interface by hand. The potentials have no explicit long-range electrostatics. PET-MAD's energies favour large dipoles more than r²SCAN's do, so it probably exaggerates differences between layers. The slab's free faces can set its gap. The melt's height is fixed by an assumed volume for each oxide, which the added thickness mostly repeats.", "note": "This is one small glass. Its step scatters from glass to glass by 0.6 to 1.2 V, depending on the layer, so only the mean of many is a prediction. A state's shares are as the DFT code divides it among the atoms, and another division would give other shares.", "zero_of_the_shifts": "The blank only adds HfO₂ to HfO₂, which should shift nothing, yet its vacuum step lies 0.26 ± 0.05 V from that of the stack with no layer, for an unknown cause. So the zero of these shifts is unsure by about that much, and those from the blank were mostly more negative than the measured ones.", "threshold_shift_of_all_cells_V": {"mean": -0.584, "standard_error": 0.069, "cells": 128, "mean_from_the_stack_with_no_layer": -0.319}, "r2SCAN": {"vacuum_step_hafnia_less_silica_eV": -0.631, "slab_gap_eV": 3.637, "highest_filled_state_shares": {"Si": 0.05, "O": 0.93, "Hf": 0.0, "Ta": 0.0, "Li": 0.02}, "lowest_empty_state_shares": {"Si": 0.0, "O": 0.38, "Hf": 0.6, "Ta": 0.02, "Li": 0.0}, "threshold_shift_V": -1.461, "largest_force_left_eV_per_angstrom": 0.067, "dopants": {"Li": {"effective_coordination_number": 3.15, "oxygen_bond_angstrom": 1.992, "share_of_its_oxygens_on_Si": 0.38, "share_of_its_oxygens_on_Hf": 0.77}, "Ta": {"effective_coordination_number": 4.74, "oxygen_bond_angstrom": 1.914, "share_of_its_oxygens_on_Si": 0.25, "share_of_its_oxygens_on_Hf": 0.85}}, "Si_O_Si_bridges": 42, "oxygens_on_one_Si": 12, "O_O_bonds": 0}, "structure_from_the_learned_potentials": {"cell_angstrom": [10.5, 10.5, 29.0], "elements": "Si O Si Si Si O O O O Si O O Si O O O O O Si O O Si O O Si Si O Si O Si O O O O Si O O Si O Si O O O Si Si O Si Si Si O Si O O O Si O O O O O O O O Si O O O O O Si O O O Hf Hf Hf Hf Hf Hf O Hf O Hf O O O O O Hf Hf O O O O Hf O O O Hf O O O O O Hf O O O O Hf Hf Hf Hf O O O O O O O O Hf O Hf O O O Hf O O O O Hf O O O O Hf O Hf O O Hf O O O Ta O O O Ta Ta Li O O Li O Ta O Li O O Li O", "tags": "11110110001110111110001100100110001001000111100100111100011001000011011112122121111121212221122221111212121121221211221111211221112211222222122211111111111111111111", "positions_angstrom": [[0.104, 2.27, 13.606], [9.479, 2.696, 14.639], [8.023, 7.624, 12.281], [2.112, 6.886, 9.568], [8.864, 7.868, 6.504], [6.01, 9.344, 15.014], [1.269, 5.577, 9.541], [5.533, 2.681, 6.841], [7.373, 4.471, 6.201], [2.384, 2.802, 9.057], [0.597, 0.764, 13.876], [9.244, 3.956, 10.411], [5.32, 3.495, 11.208], [10.433, 10.126, 8.732], [4.659, 10.406, 10.88], [9.048, 1.418, 9.941], [9.911, 7.71, 9.84], [3.243, 1.661, 9.767], [8.329, 7.494, 9.573], [9.747, 3.645, 5.552], [7.304, 3.575, 8.645], [9.928, 2.061, 5.932], [7.036, 6.408, 12.466], [9.935, 2.25, 12.127], [4.35, 5.27, 8.961], [6.373, 3.944, 7.352], [1.738, 7.631, 11.015], [0.784, 9.171, 7.72], [3.167, 4.187, 8.842], [0.148, 7.896, 11.308], [10.196, 4.591, 16.868], [6.188, 0.344, 5.822], [8.029, 0.079, 7.668], [1.421, 7.861, 8.405], [10.054, 2.578, 10.568], [2.064, 2.247, 7.593], [4.922, 0.519, 8.175], [4.844, 8.304, 14.343], [10.311, 8.581, 6.583], [8.949, 4.845, 6.334], [3.718, 6.763, 9.041], [0.074, 9.359, 12.031], [7.943, 8.861, 13.325], [8.45, 4.572, 9.196], [4.702, 1.031, 9.724], [1.906, 10.106, 7.037], [2.13, 1.106, 6.46], [7.425, 9.962, 14.354], [5.07, 1.144, 6.675], [5.334, 5.141, 7.692], [4.019, 10.23, 12.359], [1.074, 8.868, 14.533], [5.754, 2.161, 10.301], [7.837, 5.96, 9.67], [7.746, 10.481, 6.062], [3.649, 1.097, 5.877], [9.071, 6.394, 5.829], [5.17, 4.831, 10.301], [6.401, 3.691, 12.377], [9.815, 1.931, 7.561], [0.899, 1.515, 5.462], [4.741, 8.874, 12.835], [9.45, 4.824, 7.891], [9.256, 0.728, 8.5], [8.181, 7.773, 7.989], [7.981, 8.925, 5.622], [3.872, 3.123, 11.867], [4.983, 6.749, 14.347], [8.751, 1.072, 5.345], [1.039, 9.851, 13.243], [7.638, 8.298, 10.784], [1.006, 2.725, 9.934], [2.288, 0.948, 19.723], [7.228, 8.99, 23.226], [1.411, 5.46, 17.738], [8.978, 6.406, 22.127], [5.476, 1.154, 22.124], [4.444, 7.022, 18.567], [5.476, 6.403, 22.128], [0.088, 1.323, 17.73], [5.78, 1.62, 18.343], [3.124, 8.423, 17.903], [9.031, 10.448, 17.557], [7.829, 5.406, 17.779], [1.975, 10.284, 23.595], [1.292, 3.423, 18.388], [0.231, 4.997, 21.648], [0.618, 6.518, 19.081], [0.227, 8.992, 23.227], [1.976, 6.404, 22.131], [0.223, 10.246, 21.643], [9.047, 3.658, 19.538], [3.262, 5.473, 18.536], [3.725, 10.241, 21.64], [0.227, 3.74, 23.229], [7.228, 2.267, 21.837], [1.974, 2.59, 23.652], [5.197, 0.876, 20.086], [2.315, 1.699, 17.912], [3.991, 2.785, 17.986], [8.0, 8.392, 17.66], [8.978, 7.841, 23.654], [8.39, 10.352, 15.61], [5.476, 10.282, 23.597], [7.306, 4.796, 19.595], [0.228, 7.522, 21.837], [2.205, 0.107, 16.498], [8.777, 7.324, 20.077], [8.975, 10.283, 23.601], [4.188, 0.373, 15.743], [8.978, 1.154, 22.126], [3.727, 8.99, 23.225], [0.202, 8.357, 19.677], [1.976, 7.844, 23.655], [6.77, 3.937, 15.264], [2.057, 8.689, 20.194], [7.229, 10.24, 21.641], [3.726, 7.516, 21.839], [8.276, 2.134, 17.235], [6.142, 3.376, 19.234], [1.753, 6.778, 16.282], [6.236, 5.261, 13.862], [0.226, 2.274, 21.834], [7.63, 2.221, 15.292], [7.219, 0.928, 13.675], [7.228, 7.517, 21.838], [8.974, 5.032, 23.598], [3.632, 9.867, 19.6], [7.214, 0.124, 18.508], [4.25, 0.268, 17.79], [5.477, 2.59, 23.651], [3.723, 4.989, 21.645], [7.429, 8.916, 19.771], [5.722, 6.111, 19.93], [7.224, 4.991, 21.643], [3.726, 2.267, 21.837], [5.475, 5.032, 23.601], [3.725, 3.739, 23.228], [8.978, 2.591, 23.654], [1.974, 1.156, 22.123], [9.579, 7.067, 12.234], [5.477, 7.841, 23.651], [7.227, 3.738, 23.226], [1.976, 5.033, 23.608], [4.248, 0.941, 13.501], [2.429, 10.083, 12.433], [3.317, 2.83, 13.684], [9.271, 9.86, 19.551], [4.308, 4.228, 14.273], [3.218, 2.148, 15.506], [7.386, 6.852, 16.757], [9.845, 3.15, 17.948], [4.676, 3.436, 16.186], [5.364, 8.654, 19.57], [3.624, 8.916, 15.231], [0.194, 6.211, 8.34], [1.461, 3.196, 13.541], [1.773, 8.668, 16.354], [0.262, 8.98, 17.546], [7.466, 1.851, 11.993], [5.842, 1.502, 16.178], [7.662, 6.482, 15.009], [4.096, 4.008, 19.527], [5.545, 6.874, 16.968]]}, "structure_after_r2SCAN": {"cell_angstrom": [10.5, 10.5, 29.0], "elements": "Si O Si Si Si O O O O Si O O Si O O O O O Si O O Si O O Si Si O Si O Si O O O O Si O O Si O Si O O O Si Si O Si Si Si O Si O O O Si O O O O O O O O Si O O O O O Si O O O Hf Hf Hf Hf Hf Hf O Hf O Hf O O O O O Hf Hf O O O O Hf O O O Hf O O O O O Hf O O O O Hf Hf Hf Hf O O O O O O O O Hf O Hf O O O Hf O O O O Hf O O O O Hf O Hf O O Hf O O O Ta O O O Ta Ta Li O O Li O Ta O Li O O Li O", "tags": "11110110001110111110001100100110001001000111100100111100011001000011011112122121111121212221122221111212121121221211221111211221112211222222122211111111111111111111", "positions_angstrom": [[0.3, 2.168, 13.628], [9.693, 2.545, 14.698], [8.086, 7.5, 12.287], [2.11, 6.853, 9.533], [8.864, 7.868, 6.504], [6.185, 9.245, 15.046], [1.249, 5.556, 9.45], [5.533, 2.681, 6.841], [7.373, 4.471, 6.201], [2.384, 2.802, 9.057], [0.812, 0.658, 13.854], [9.24, 3.91, 10.43], [5.352, 3.46, 11.196], [10.433, 10.126, 8.732], [4.676, 10.346, 10.849], [9.076, 1.392, 9.962], [9.929, 7.743, 9.85], [3.236, 1.652, 9.774], [8.352, 7.486, 9.58], [9.747, 3.645, 5.552], [7.304, 3.575, 8.645], [9.928, 2.061, 5.932], [7.114, 6.278, 12.474], [10.103, 2.229, 12.159], [4.35, 5.27, 8.961], [6.373, 3.944, 7.352], [1.764, 7.534, 11.002], [0.784, 9.171, 7.72], [3.167, 4.187, 8.842], [0.192, 7.83, 11.32], [10.538, 4.328, 16.884], [6.188, 0.344, 5.822], [8.029, 0.079, 7.668], [1.421, 7.861, 8.405], [10.084, 2.551, 10.597], [2.064, 2.247, 7.593], [4.922, 0.519, 8.175], [5.064, 8.19, 14.33], [10.311, 8.581, 6.583], [8.949, 4.845, 6.334], [3.718, 6.763, 9.041], [0.183, 9.241, 12.132], [8.071, 8.696, 13.377], [8.471, 4.546, 9.206], [4.692, 1.008, 9.728], [1.906, 10.106, 7.037], [2.13, 1.106, 6.46], [7.632, 9.822, 14.414], [5.07, 1.144, 6.675], [5.334, 5.141, 7.692], [4.168, 10.103, 12.372], [1.23, 8.74, 14.63], [5.749, 2.138, 10.266], [7.882, 5.947, 9.672], [7.746, 10.481, 6.062], [3.649, 1.097, 5.877], [9.071, 6.394, 5.829], [5.17, 4.806, 10.3], [6.483, 3.608, 12.335], [9.815, 1.931, 7.561], [0.899, 1.515, 5.462], [4.987, 8.785, 12.824], [9.45, 4.824, 7.891], [9.256, 0.728, 8.5], [8.181, 7.773, 7.989], [7.981, 8.925, 5.622], [3.943, 3.076, 11.914], [5.215, 6.639, 14.393], [8.751, 1.072, 5.345], [1.203, 9.692, 13.32], [7.662, 8.235, 10.828], [1.007, 2.733, 9.914], [2.608, 0.602, 19.826], [7.594, 8.594, 23.27], [1.736, 5.203, 17.73], [9.344, 6.01, 22.171], [5.842, 0.759, 22.168], [4.793, 6.725, 18.569], [5.842, 6.008, 22.172], [0.376, 1.069, 17.833], [6.097, 1.312, 18.412], [3.484, 8.139, 17.876], [9.352, 10.162, 17.603], [8.157, 5.053, 17.787], [2.341, 9.889, 23.64], [1.608, 3.178, 18.436], [0.597, 4.602, 21.692], [0.969, 6.244, 19.092], [0.594, 8.597, 23.271], [2.342, 6.009, 22.176], [0.59, 9.851, 21.687], [9.396, 3.4, 19.607], [3.612, 5.183, 18.472], [4.091, 9.846, 21.684], [0.593, 3.345, 23.273], [7.594, 1.872, 21.881], [2.341, 2.195, 23.696], [5.558, 0.512, 20.134], [2.592, 1.427, 18.05], [4.294, 2.475, 18.106], [8.383, 8.074, 17.663], [9.344, 7.446, 23.698], [8.626, 10.147, 15.658], [5.842, 9.887, 23.641], [7.633, 4.489, 19.627], [0.594, 7.127, 21.881], [2.488, -0.095, 16.584], [9.13, 7.025, 20.112], [9.341, 9.888, 23.645], [4.441, 0.19, 15.813], [9.344, 0.759, 22.17], [4.093, 8.595, 23.269], [0.547, 8.066, 19.76], [2.343, 7.449, 23.699], [6.98, 3.729, 15.265], [2.445, 8.314, 20.203], [7.595, 9.845, 21.685], [4.092, 7.121, 21.883], [8.57, 1.897, 17.312], [6.489, 3.051, 19.308], [2.0, 6.559, 16.279], [6.409, 5.104, 13.907], [0.592, 1.879, 21.878], [7.882, 2.041, 15.397], [7.44, 0.797, 13.754], [7.594, 7.122, 21.882], [9.34, 4.637, 23.642], [3.984, 9.538, 19.631], [7.536, -0.204, 18.524], [4.565, -0.018, 17.836], [5.843, 2.195, 23.695], [4.089, 4.594, 21.689], [7.772, 8.606, 19.807], [6.042, 5.775, 19.958], [7.59, 4.596, 21.687], [4.092, 1.872, 21.881], [5.841, 4.636, 23.645], [4.092, 3.343, 23.272], [9.344, 2.196, 23.698], [2.34, 0.761, 22.167], [9.638, 6.943, 12.191], [5.843, 7.446, 23.696], [7.593, 3.343, 23.27], [2.343, 4.638, 23.652], [4.412, 0.834, 13.468], [2.599, 9.825, 12.502], [3.5, 2.709, 13.756], [9.596, 9.573, 19.603], [4.496, 4.107, 14.344], [3.502, 1.973, 15.555], [7.766, 6.53, 16.773], [10.155, 2.906, 17.998], [4.926, 3.19, 16.29], [5.709, 8.322, 19.598], [3.815, 8.767, 15.194], [0.188, 6.242, 8.278], [1.646, 3.1, 13.654], [2.07, 8.436, 16.401], [0.599, 8.74, 17.628], [7.449, 1.863, 12.165], [6.109, 1.303, 16.256], [7.938, 6.226, 14.995], [4.442, 3.759, 19.562], [5.93, 6.578, 17.0]]}, "run_times": ["melt and quench of 2 cells with the learned potential PET-MAD, 64 runs (164 atoms): 1,994 to 6,087 s each on 4 vCPUs (AMD EPYC, Intel Xeon).", "r²SCAN relaxation, 128 runs (164 atoms): 133 to 857 s each on 16 vCPUs (AMD EPYC, Intel Xeon).", "HSE06 single point, 4 runs (164 atoms): 592 to 781 s each on 16 vCPUs (AMD EPYC, Intel Xeon)."]}